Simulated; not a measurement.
{"capacitor": "A film of tetragonal (P4mm) PbZr₀.₅Ti₀.₅O₃ (001), 17 cation planes thick, ending in (Zr,Ti)O₂, at the polar bulk's lattice, between Ni-ended NiAl(001) electrodes", "model": "It's a periodic stack at 0 K, which starts as one domain with abrupt, coherent interfaces, though the search may move their outermost anions. One slab of the electrode joins the film's top to the next image's bottom, which shorts the capacitor. The cell's area is 31.8 Å², each plane has 2 of the film's cations, and the electrodes are strained onto it. The alloy is one ordered arrangement, with the same composition in every layer, so its gap can differ from a random alloy's. All but three planes at each face of the film move sideways as one, so in its middle the octahedra can't tilt, nor the film polarise in its plane. Each electrode is centred on the fourfold axis of a simple perovskite's cell, and the stack is held to whatever symmetry it has.", "method": "Plane-wave PAW DFT in VASP 6.6.1 at 520 eV, with 3 irreducible k-points, Gaussian smearing of 0.15 eV and no spin. For each face the learned potential PET-MAD proposed structures, from the registries that keep a simple perovskite's fourfold axis, at one orientation of the electrode. The whole stack's atoms and its third cell vector were then relaxed in r²SCAN+rVV10, with PET-MAD proposing the steps. Every other method is a single point on that structure. A barrier is the distance from the Fermi level to the film's band edge, extrapolated to its outermost cations along the straight line of the electrostatic potential at its middle's atoms, whose slope is the field. In a polar (001) fluorite that line is fitted with a tail from each face, which falls to 31% a plane, so its field is the one that the middle would have without the faces' distortions. r²SCAN+rVV10's edges are those of a crystal that repeats the film's middle, on a Γ-centred mesh and without spin–orbit coupling. Each other method's edges are those, moved by its difference from r²SCAN+rVV10 in the bulk. r²SCAN+rVV10, PBEsol, LDA and RPBE, whose gaps are too small, are each self-consistent in the whole stack. The values with HSE06's edges keep r²SCAN+rVV10's potential and Fermi level in the stack. HSE06's shift of the bulk's edges is calculated with the PAW file Pb_d, and everything else with Pb_d_GW. The polarisation is the Berry phase of the crystal that repeats the middle, and the displacement field adds the electrons' response to the film's field, by PBEsol's optical permittivity. A layer's offset is null where it lacks a fifth or more of the bulk's anions. A contact is a pair within 1.2 times the sum of its covalent radii, and isn't a bond where anions lie between two metals.", "known_errors": "These ideal interfaces miss our marks against measured ones, which are rough, oxidised and full of defects. Our 52 barriers with HSE06's edges are a mean of 0.6 eV (28%) off, counting three that we couldn't calculate as wholly wrong, and their changes between electrodes 0.47 eV (94%), with 71% of signs right. In GaN the Fermi level always came out too near the valence band, by up to 1.2 eV. In our own tests, HSE06 in the whole stack differed from its edges alone by a mean of 0.15 eV, and by up to 0.7 (25%). An electrode twice as thick moved two stacks' barriers by up to 0.07 eV (3%), and Quantum ESPRESSO matched VASP's PBEsol barriers to a mean of 0.01 eV (under 1%). The barriers' changes on switching also miss our mark. Eight are a mean of 0.7 eV (130%) from measured ones, which is worse than guessing no change. SrRuO₃'s screening length on BaTiO₃ is 2.1 and 3.4 times two measured ones. An electrode twice as thick moved two stacks' changes by 0.05 eV (14 and 10%). Faces of nearly the same energy can have very different barriers, and the search can miss a lower one. Between HfO₂, Hf₀.₅Zr₀.₅O₂ and ZrO₂ on one electrode, beyond the usual shift between those films, 30% of the barriers differed by over 0.25 eV (14% of their mean), and the worst by 2.5 eV, which can reverse the change on switching. So such a difference may come from the face that was found, and not from the film or electrode.", "numerical_checks": "The relaxation took 12 DFT points, and left a largest force of 0.010 eV/Å. A single point with spin ended with no moment over 0.05 µB. A finer k-mesh moves PBEsol's barriers by up to 0.074 eV (3.1% of its gap), and the voltage across the film from -1.234 to -1.263 V (by 2%).", "doubts": ["Some of these results are doubtful; see the notes after them."], "the_film's_bulk": {"lattice": "stress-free", "atoms_in_its_cell": 10, "that_cell's_r²SCAN+rVV10_edges_A": [5.64, 5.64, 4.257], "angles_deg": [90.0, 90.0, 90.0], "gaps_eV": {"r²SCAN+rVV10": 2.8, "PBEsol": 2.39, "LDA": 2.34, "RPBE": 2.49, "TASK": 3.41, "HSE06": 3.51}, "the_polar_phase's_r²SCAN+rVV10_polarisation_across_the_film_uC_per_cm2": 84.5, "its_PBEsol_optical_permittivity": 6.25}, "the_electrodes": {"crystal": "CsCl-type NiAl", "face": "Ni-ended NiAl(001)", "r²SCAN+rVV10_bulk_a_b_c_A": [2.857, 2.857, 2.857], "principal_strains_to_fit_the_film_percent": [-1.3, -1.3], "atomic_planes": 7, "atoms_in_its_first_plane": {"Ni": 4}}, "on_switching": {"about": "The downward state is the upward one inverted. Each electrode keeps one registry in both polarities, but its bonding can change. The effective screening length is ε₀ times the barrier's change over the displacement field's, and is negative where that bonding outweighs the imperfect screening.", "either_electrode": {"electron_barrier_with_the_polarisation_pointing_away_less_towards_it_eV": {"the_methods_agree_in_sign": "yes", "PBEsol_on_a_finer_k-mesh": 1.26}}}, "polarised_upwards": {"outcome": "It stays polar, with 87% of the bulk's polarisation across its middle.", "between_the_outermost_cation_planes_A": 33.56, "barriers_at_the_bottom_and_top_eV": {"HSE06's edges on r²SCAN+rVV10's line-up": {"for_electrons": [1.61], "for_holes": [1.93, 3.34]}, "r²SCAN+rVV10": {"for_electrons": [1.3, -0.11], "for_holes": [1.53, 2.93]}, "PBEsol": {"for_electrons": [1.07, -0.17], "for_holes": [1.35, 2.58]}, "LDA": {"for_electrons": [1.03, -0.19], "for_holes": [1.33, 2.55]}, "RPBE": {"for_electrons": [1.11, -0.16], "for_holes": [1.4, 2.67]}, "PBEsol_on_a_finer_k-mesh": {"for_electrons": [1.14, -0.12], "for_holes": [1.28, 2.54]}}, "r²SCAN+rVV10_in_the_middle": {"upward_polarisation_of_its_structure_at_no_field_uC_per_cm2": 73.4, "upward_displacement_field_uC_per_cm2": 71.1, "strain_across_the_film_percent": -1.1}, "r²SCAN+rVV10_cation_planes_from_the_bottom": {"height_A": [0.0, 2.24, 4.17, 6.46, 8.38, 10.67, 12.58, 14.88, 16.79, 19.09, 21.0, 23.3, 25.22, 27.52, 29.43, 31.72, 33.56], "cations'_offset_above_their_layer's_anions_A": [0.31, 0.36, 0.31, 0.4, 0.31, 0.4, 0.3, 0.4, 0.3, 0.4, 0.31, 0.41, 0.31, 0.41, 0.31, 0.39, 0.26], "that_offset_in_the_bulk_A": [0.36, 0.48, 0.36, 0.48, 0.36, 0.48, 0.36, 0.48, 0.36, 0.48, 0.36, 0.48, 0.36, 0.48, 0.36, 0.48, 0.36], "states_at_the_Fermi_level_per_eV_and_cation": [0.033, 0.002, 0.0011, 7.8e-05, 4e-05, 4.7e-06, 2.2e-06, 5.2e-07, 7.5e-07, 1.3e-06, 1.6e-05, 3e-05, 0.00048, 0.0012, 0.043, 0.018, 0.34], "cations'_mean_Bader_charge_e": [2.38, 1.41, 2.46, 1.4, 2.46, 1.4, 2.46, 1.4, 2.46, 1.4, 2.46, 1.4, 2.46, 1.4, 2.46, 1.39, 2.15]}, "r²SCAN+rVV10_interfaces": {"bottom": {"outermost_cations_to_the_electrode's_first_plane_A": 2.19, "that_plane's_buckling_A": 0.0, "outermost_non-metals'_heights_beyond_those_cations_A": {"O": [0.31, 0.31, 0.31, 0.31]}, "contacts_from_the_film_to_the_electrode": [{"pair": "O–Ni", "per_nm2": 12.6, "shortest_and_mean_A": [1.88, 1.88]}, {"pair": "Zr–Ni", "per_nm2": 12.6, "shortest_and_mean_A": [2.95, 2.95]}, {"pair": "Ti–Ni", "per_nm2": 12.6, "shortest_and_mean_A": [2.98, 2.98]}, {"pair": "Zr–Al", "per_nm2": 3.1, "shortest_and_mean_A": [3.43, 3.43]}], "Bader_charge_of_the_electrode's_nearer_half_e_per_nm2": 2.4, "outermost_non-metals'_mean_Bader_charges_e": {"O": -1.22}, "search": "Of 8 structures relaxed on PET-MAD, no other was distinct and low enough to try in DFT."}, "top": {"outermost_cations_to_the_electrode's_first_plane_A": 1.75, "that_plane's_buckling_A": 0.0, "outermost_non-metals'_heights_beyond_those_cations_A": {"O": [-0.26, -0.26, -0.26, -0.26]}, "contacts_from_the_film_to_the_electrode": [{"pair": "O–Ni", "per_nm2": 12.6, "shortest_and_mean_A": [2.01, 2.01]}, {"pair": "Ti–Ni", "per_nm2": 12.6, "shortest_and_mean_A": [2.63, 2.63]}, {"pair": "Zr–Ni", "per_nm2": 12.6, "shortest_and_mean_A": [2.68, 2.68]}, {"pair": "Zr–Al", "per_nm2": 3.1, "shortest_and_mean_A": [3.08, 3.08]}, {"pair": "Ti–Al", "per_nm2": 3.1, "shortest_and_mean_A": [3.19, 3.19]}], "Bader_charge_of_the_electrode's_nearer_half_e_per_nm2": -0.64, "outermost_non-metals'_mean_Bader_charges_e": {"O": -1.25}, "search": "Of 8 structures relaxed on PET-MAD, no other was distinct and low enough to try in DFT."}}, "r²SCAN+rVV10_structure": {"formula": "Ti9O52Zr9Pb16Ni16Al12", "cell_A": [[5.64, 0.0, 0.0], [0.0, 5.64, 0.0], [-2.82, 2.82, 46.053]], "only_these_atoms_are_printed": "those from 0.7 Å inside the outermost cations' planes to 3.7 Å outside", "atoms_x_y_z_A": "Al 0.00 2.82 -3.59; Al 2.82 2.82 -3.54; Al 0.00 0.00 -3.54; Al 2.82 0.00 -3.49; Ni 4.26 4.20 -2.19; Ni 4.26 1.44 -2.19; Ni 1.38 4.20 -2.19; Ni 1.38 1.44 -2.19; O 1.36 4.18 -0.31; O 1.36 1.46 -0.31; O 4.28 1.46 -0.31; O 4.28 4.18 -0.31; Zr 2.82 0.00 -0.06; Ti 0.00 2.82 0.06; O 1.36 4.18 33.30; O 1.36 1.46 33.30; O 4.28 1.46 33.30; O 4.28 4.18 33.30; Ti 0.00 2.82 33.54; Zr 2.82 0.00 33.57; Ni 1.37 1.45 35.31; Ni 1.37 4.19 35.31; Ni 4.27 1.45 35.31; Ni 4.27 4.19 35.31; Al 2.82 0.00 36.65; Al 2.82 2.82 36.67; Al 0.00 0.00 36.67; Al 0.00 2.82 36.73"}}, "notes_on_the_results": {"doubts": ["In this stack, in r²SCAN+rVV10 a band edge at a face is past the Fermi level, so carriers have spilled into the film. "]}, "run_times": ["r²SCAN+rVV10 relaxation of the film's bulk crystal in VASP (10 atoms): 1,257 s on 32 vCPUs (AMD EPYC).", "r²SCAN+rVV10, PBEsol, LDA, RPBE, TASK band edges of the film's bulk crystal in VASP (10 atoms): 85 s on 32 vCPUs (Intel Xeon).", "r²SCAN+rVV10, HSE06 band edges of the film's bulk crystal in VASP (10 atoms): 693 s on 32 vCPUs (Intel Xeon).", "r²SCAN+rVV10 Berry phases and PBEsol optical permittivity of the film's bulk crystal in VASP (10 atoms): 936 s on 32 vCPUs (AMD EPYC).", "r²SCAN+rVV10 relaxation of an electrode's bulk crystal in VASP (2 atoms): 205 s on 16 vCPUs (AMD EPYC).", "search for an interface's structure with the learned potential PET-MAD, 2 runs (64 atoms): 29 to 42 s each on 8 vCPUs (AMD EPYC).", "first relaxation of a capacitor with the learned potential PET-MAD (114 atoms): 13 s on 8 vCPUs (AMD EPYC).", "r²SCAN+rVV10 relaxation of a capacitor in VASP, with steps from PET-MAD, 2 runs (114 atoms): 2,742 to 5,070 s each on 32 vCPUs (AMD EPYC, Intel Xeon).", "r²SCAN+rVV10 single point of a capacitor in VASP, with Bader charges by critic2 (114 atoms): 838 s on 32 vCPUs (AMD EPYC).", "PBEsol, LDA, RPBE single points of a capacitor in VASP (114 atoms): 874 s on 32 vCPUs (Intel Xeon).", "PBEsol single point of a capacitor in VASP (114 atoms): 779 s on 32 vCPUs (AMD EPYC).", "r²SCAN+rVV10 single point of a capacitor with spin in VASP (114 atoms): 2,890 s on 32 vCPUs (AMD EPYC).", "single points of a capacitor in VASP, with no result: 1,336 s on 32 vCPUs (AMD EPYC).", "r²SCAN+rVV10 band edges and Berry phase of a crystal that repeats the film's middle in VASP (10 atoms): 79 s on 32 vCPUs (Intel Xeon)."]}